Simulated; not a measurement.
{"formula": "MnTi3S6", "space_group": "P-31c", "property": "relaxed structure and formation energy", "method": {"name": "r²SCAN", "program": "dft", "known_error": "On magnetic metals in our tests, it missed measured formation enthalpies by 0.08 eV per atom and volumes by 2% on average. Its competing phases and elements may have used any of our builds. Put on one zero, their energies agreed within 0.13 meV per atom in nine of ten, but about one magnetic run in fifty ended in another state."}, "notes": ["A learned potential took the relaxation's first steps, and DFT finished it. No distortion of lower symmetry was looked for, except any that an order of spins or orbitals brings, so the crystal may be unstable against one.", "The hull is built from a list of measured and predicted phases of these elements, in the same method. Most of those were relaxed by a learned potential and then loosely by DFT, which in a few left the potential's cell as it was.", "In our tests the cohesive energies of 22 transition metals missed by 0.4 eV per atom on average, and a compound carries its elements' errors in proportion.", "The states at the Fermi level are averaged over about 0.1 eV.", "A label such as Ti1 counts that element's sites, in the structure's order.", "The formation energy is relative to antiferromagnetic δ-Mn (lower in r²SCAN than its usual form), ω-Ti (lower in r²SCAN than its usual form) and orthorhombic S₈.", "Without a U, r²SCAN can turn an insulating sulfide or selenide with moments into a metal, as r²SCAN did GaV₄S₈ in our tests, though most such metals had no gap in HSE06 either.", "r²SCAN can give a metal moments that are too large, or that the real one lacks, and can choose the wrong order."], "caution": "Some of these results are doubtful; see the notes after them.", "values": {"formation_energy_eV_per_atom": -1.509, "energy_above_hull_meV_per_atom": 0, "cohesive_energy_eV_per_atom": 5.01, "band_gap_eV": 0.0, "states_at_fermi_level_per_eV_per_atom": 0.44, "unenhanced_sommerfeld_coefficient_mJ_per_K2_per_mol_of_atoms": 1.05, "density_g_per_cm3": 3.54, "volume_Å3_per_atom": 18.31, "magnetic_order": "ferrimagnetic", "kind_of_order_is_decided_in_this_method": true, "net_moment_μB_per_formula_unit": 3.2, "dimensions_of_bonding": 3, "is_polar": false, "nearest_neighbours_Å": {"Ti–S": 2.43, "Mn–S": 2.51}, "neighbours": {"Mn": "6 S at 2.51 Å and 2 Ti at 3.04 Å [MnS₆ octahedron, angles 86 to 94°]", "Ti1": "6 S at 2.44 Å [TiS₆ octahedron]", "Ti2": "6 S (3 at 2.43 and 3 at 2.48 Å) and 1 Mn at 3.04 Å [TiS₆ octahedron]", "S": "3 Ti (1 at 2.43, 1 at 2.44 and 1 at 2.48 Å) and 1 Mn at 2.51 Å"}, "shortest_distances_of_other_pairs_Å": {"Ti–Ti": 3.44}, "lowest_mixture_of_other_formulas": [{"formula": "MnTi4S8", "space_group": "C2/m", "share_of_atoms": 0.65, "formation_energy_eV_per_atom": -1.513, "structure_is_by_analogy": true}, {"formula": "Ti2S3", "space_group": "Cc", "share_of_atoms": 0.25, "formation_energy_eV_per_atom": -1.641, "structure_is_by_analogy": true}, {"formula": "MnS", "space_group": "F-43m", "share_of_atoms": 0.1, "formation_energy_eV_per_atom": -1.12, "structure_is_from": "the Materials Project"}], "energy_above_that_mixture_meV_per_atom": -4}, "measured": ["Measured on Mn0.3333TiS2 (alloy): Sommerfeld coefficient 27 mJ/(K²·mol of atoms)."], "structure": {"cell": {"a": 5.952, "c": 11.935}, "sites": [["Mn", "2c", "1/3", "2/3", 0.25], ["Ti", "2b", 0, 0, 0], ["Ti", "4f", "1/3", "2/3", 0.5048], ["S", "12i", 0.0026, 0.3335, 0.1203]], "relaxed_in": "r²SCAN", "before_relaxation": {"source": "a guess, made by putting other elements into another crystal's structure, and relaxing or resizing it with learned potentials", "space_group": "P-31c", "cell": {"a": 5.953, "c": 11.787}, "sites": [["Mn", "2c", "1/3", "2/3", 0.25], ["Ti", "2b", 0, 0, 0], ["Ti", "4f", "1/3", "2/3", 0.5049], ["S", "12i", 0.0013, 0.3323, 0.1216]]}}, "notes_on_the_results": {"notes": ["Through its 6 S, Mn shares faces with 2 Ti, and corners with 12 Ti. Through its 6 S, Ti1 shares edges with 6 Ti, and corners with 6 Mn. Through its 6 S, Ti2 shares a face with 1 Mn, edges with 6 Ti, and corners with 3 Mn.", "The MnS in the mixture lies 45 meV per atom below its usual form, which is in space group Fm-3m (COD 9008675).", "Another structure of this formula, one built by analogy with a form of NiTi₃S₆, in space group R-3, is level with the crystal, and has nearly the same volume.", "The relaxed crystal is itself among the listed phases, one built by analogy with a form of NiTi₃S₆."]}, "run_times": {"relaxation_and_ground_state": ["The learned potential PET-OMat, first guess at the structure, which DFT may not use (20 atoms): 7 s on 4 vCPUs (AMD EPYC).", "r²SCAN single point (20 atoms, 32 k-points, spin-polarised): 46 s on 4 vCPUs (AMD EPYC).", "r²SCAN single point (20 atoms, 150 k-points, spin-polarised, light settings): 28 s on 16 vCPUs (AMD EPYC).", "r²SCAN relaxation, 2 runs (spin-polarised): 22 s (20 atoms, 150 k-points, 7 steps) and 59 s (40 atoms, 60 k-points, 5 steps) on 16 vCPUs (AMD EPYC).", "r²SCAN single point, 11 runs (spin-polarised): from 10 s (20 atoms, 150 k-points, light settings) to 69 s (40 atoms, 144 k-points) on 16 vCPUs, summing to 5.0 min.", "r²SCAN single point (20 atoms, 75 k-points, spin-polarised, light settings): 13 s on 4 vCPUs (AMD EPYC).", "r²SCAN single point with band energies, 2 runs (20 atoms, 294 k-points, spin-polarised): 22 s (bands at 9 k-points) and 37 s (bands at 72 k-points) on 16 vCPUs.", "Together these used 2.2 vCPU-hours."]}}